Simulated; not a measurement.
{"property": "hyperfine couplings of a paramagnetic defect, as ESR and ENDOR would see them", "host": "diamond", "formula": "C", "defect": "Ge on a site of C next to O on a site of C", "symbol": "Ge_C–O_C", "charge": -1, "spin_S": "1/2", "method": "Every coupling is calculated by DFT, and not measured, in the plane-wave PAW program VASP 6.6.1 (a patched build), with the tensors as in Szász, Hornos, Marsman and Gali (Phys. Rev. B 88, 075202). Each is under its method's name: the screened hybrid HSE06; DD-PBE0, an unscreened hybrid with a share of 1/ε∞ = 0.173 of exact exchange (with ε∞ from r²SCAN in our DFT code); the meta-GGA r²SCAN; or the GGA PBEsol. With less exact exchange a trapped carrier tends to spread further. The cell has 216 sites, on r²SCAN's lattice from our DFT code, with the Γ point alone, a cutoff of 400 eV and the PAW files C, Ge_d_GW and O. The starting structure and the spin came from an earlier search over sites, shapes and spins, in r²SCAN and HSE06 in our DFT code. HSE06 relaxed it at that spin, aiming at forces under 0.05 eV/Å. Each method was then made self-consistent at that one structure and spin, from HSE06's orbitals. The contact term includes VASP's perturbative term for the core's polarisation at C and O, which VASP finds with a GGA's potential in every method. It leaves out the frozen core's polarisation at Ge. The calculation is scalar-relativistic, with no spin–orbit coupling, and so has no g shift and no orbital term. It has no vibrations either. Nuclear spins, moments and abundances are from EasySpin's table, after Stone (IAEA INDC(NDS)-0658 and 0650).", "lab_check": "For nuclei other than transition-metal guests' own, the method passed its check against 73 measured couplings of 45 centres: HSE06's median error in a coupling's size was 7%, with 65 within 30%. DD-PBE0's was 7%, r²SCAN's 10% and PBEsol's 19%. HSE06's median error in 16 measured quadrupole couplings' sizes was 8%, and 58 of 71 centres had the point group of their source's model. Signs weren't checked, and many of the measured values were read from abstracts or from others' tables. Another 8 measured centres have no finished calculation.", "known_error": "In tests in HSE06 on a few centres, the largest coupling of the atom with the most spin changed by up to 7% in a cell twice as large (5 centres, in SiC, AlN, Si₃N₄ and HfO₂), by up to 3% with a higher cutoff and finer grids (9 centres), and by under 1% when relaxed further (10). In the first two of those tests, weaker couplings changed by up to 11% and 6%. All of those were at the Γ point. For five more centres in smaller cells of InGaZnO₄, In₂O₃ and ZnO, three of them at a mean-value point, the higher cutoff and finer grids changed none by over 4%. In narrower gaps the spin reaches further, and the errors are larger: for Se⁺ in Si, in PBEsol, 512 sites on a mesh changed the nearest Si's coupling by about 20%, and a weaker one by over a factor of two. Each PAW file was tested on a few small radicals or free ions, against all-electron X2C in PySCF in the same functional, with the coupling's operator by our own code. Each isotope below has VASP's error in a for the worst test with s-like spin, and for the worst with pure p or d spin, whose a comes from polarisation alone, where there was such a test. Those errors are percentages of the all-electron HSE06 value, and a positive one lies on the side away from zero. With p or d spin, much of r²SCAN's and PBEsol's difference from HSE06 in a is this error in the core's treatment, so b and the atoms' spins compare the functionals more fairly. The field gradients weren't tested in that way. Quadrupole couplings of B, Zn, Ga, Ge and In may be somewhat off. Searching 61 defects again, with three times the random moves, found a lower state at 7 of their 183 stable charges (4%).", "definitions": "Couplings are for H = S·A·I, with the state's whole spin S, and include the sign of the isotope's magnetic moment. The isotropic part a is the contact term. The axial part b is half of the dipolar principal value of largest size, so an axial tensor has a + 2b along its axis and a − b across it. At g = 2, 28.0 MHz splits a line by 1 mT. Vzz is the electric field gradient's principal value of largest size, and η is |Vxx − Vyy|/|Vzz|. In the methods other than HSE06, b and Vzz are from the principal values whose axes lie nearest to HSE06's. An atom's spin is the net spin, in electrons, of all the space that is nearer to it than to any other atom, so a vacancy's is shared among its neighbours. The parts by angular momentum are those within its PAW sphere, which misses much of a diffuse orbital and can take in some of a neighbour's. Places are in Å from the defect's middle. They and the axes are in the Cartesian frame of the primitive cell below. A small v is a vacancy.", "notes": ["With a lower form at another charge, this charge is never the lowest in HSE06, at any Fermi level in the gap."], "structure_in_HSE06": {"in_words": "One Ge lies 0.34 Å from a 4-fold site of C, with 1 O at 1.71 Å and 4 C at 1.81 to 2.24 Å. One O lies 0.65 Å from a 4-fold site of C, with 1 C at 1.31 Å and 1 Ge at 1.71 Å. Those two atoms are 1.71 Å apart.", "atoms_as_element_x_y_z_spin": ["Ge 0.70 -0.21 0.43 0.00", "O -0.70 0.21 -0.43 0.10", "C -1.21 -0.65 -1.27 0.03", "C 1.78 0.59 1.64 0.00", "C 1.76 -1.44 -0.39 0.00", "C -1.16 1.49 0.87 0.62", "C -0.22 -1.41 1.58 0.00", "C -1.97 0.36 -2.09 0.00", "C -2.00 -1.46 -0.28 0.00", "C 0.98 1.36 -1.13 0.04"]}, "spin_on_all_atoms_by_element": {"HSE06": {"C": 0.9, "Ge": 0.0, "O": 0.1}, "DD-PBE0": {"C": 0.9, "Ge": 0.0, "O": 0.1}, "r²SCAN": {"C": 0.91, "Ge": 0.0, "O": 0.09}, "PBEsol": {"C": 0.89, "Ge": 0.01, "O": 0.1}}, "isotopes": {"¹⁷O": {"I": "5/2", "γ/2π_MHz/T": -5.774, "Q_barn": -0.0256, "natural_abundance_percent": 0.038, "tests_on_radicals": {"with s-like spin": {"all_electron_a_in_HSE06_MHz": -275, "VASP's_error_percent": {"HSE06": 3, "r²SCAN": 15, "PBEsol": 6}}, "with pure p spin": {"all_electron_a_in_HSE06_MHz": -58.8, "VASP's_error_percent": {"HSE06": 5, "r²SCAN": 69, "PBEsol": 19}}, "VASP's_error_in_b_in_HSE06_percent": 2}}, "⁷³Ge": {"I": "9/2", "γ/2π_MHz/T": -1.49, "Q_barn": -0.19, "natural_abundance_percent": 7.73, "tests_on_radicals": {"with s-like spin": {"all_electron_a_in_HSE06_MHz": -209, "VASP's_error_percent": {"HSE06": -3, "r²SCAN": -4, "PBEsol": 0}}, "with pure p spin": {"all_electron_a_in_HSE06_MHz": -60.2, "VASP's_error_percent": {"HSE06": -12, "r²SCAN": -18, "PBEsol": 1}}, "VASP's_error_in_b_in_HSE06_percent": -1}}, "¹³C": {"I": "1/2", "γ/2π_MHz/T": 10.708, "natural_abundance_percent": 1.07, "tests_on_radicals": {"with s-like spin": {"all_electron_a_in_HSE06_MHz": 288, "VASP's_error_percent": {"HSE06": 1, "r²SCAN": 9, "PBEsol": 5}}, "with pure p spin": {"all_electron_a_in_HSE06_MHz": 83.2, "VASP's_error_percent": {"HSE06": 5, "r²SCAN": 40, "PBEsol": 19}}, "VASP's_error_in_b_in_HSE06_percent": 3}}}, "about_the_shells": "No symmetry was imposed on the runs. The approximate point group has those of the crystal's operations that keep the nearby atoms within 0.07 Å (0.2 Å in a flexible network, if its bonds match), and the main spins and their couplings within 15%, in HSE06 or on a mesh if one was run. Spins and tensors are averaged over it, since the supercell and its k-point often have less symmetry than the defect. Where they split like nuclei by more than that, the group found is too low. A shell is the nuclei of one element that lie about as far from the defect's middle and whose principal values match within about 5% of the largest, by symmetry or by chance. Its values are their mean, and its place, neighbours and axis are those of one of them. Only the defect's own atoms, those with the most spin and the most strongly coupled are given, and none that lies nearly as close to the defect's image in the next cell. The values are for one frozen structure, whose spin can be gathered on fewer atoms than ESR finds. A real centre that hops or tunnels between like distortions shows their average, and one on another of the host's sites may differ.", "approximate_point_group": "C1", "shells": [{"nucleus": "¹⁷O", "count": 1, "role": "the defect's own", "place_Å": "-0.70 0.21 -0.43", "from_the_nearest_atom_with_the_most_spin_Å": 1.88, "neighbours": "1 C at 1.31 Å and 1 Ge at 1.71 Å", "spin_on_each_atom": {"HSE06": 0.097, "DD-PBE0": 0.098, "r²SCAN": 0.091, "PBEsol": 0.103}, "spin_in_its_sphere_in_HSE06": {"s": 0.023, "p": 0.056}, "isotropic_a_MHz": {"HSE06": -215, "DD-PBE0": -206, "r²SCAN": -212, "PBEsol": -170}, "core's_part_of_a_in_HSE06_MHz": 5.84, "axial_b_MHz": {"HSE06": -12.1, "DD-PBE0": -12.4, "r²SCAN": -11.2, "PBEsol": -13.3}, "principal_values_in_HSE06_MHz": [-239, -203, -202], "axis_of_b_in_HSE06": "-0.56 0.39 0.73", "quadrupole_coupling_eQVzz/h_MHz": {"HSE06": -9.15, "DD-PBE0": -9.03, "r²SCAN": -9.09, "PBEsol": -8.38}, "η_in_HSE06": 0.98}, {"nucleus": "⁷³Ge", "count": 1, "role": "the defect's own", "place_Å": "0.70 -0.21 0.43", "from_the_nearest_atom_with_the_most_spin_Å": 2.57, "neighbours": "1 O at 1.71 Å and 4 C at 1.81 to 2.24 Å", "spin_on_each_atom": {"HSE06": 0.004, "DD-PBE0": 0.004, "r²SCAN": 0.002, "PBEsol": 0.006}, "spin_in_its_sphere_in_HSE06": {"s": -0.002, "p": -0.004, "d": 0.003}, "isotropic_a_MHz": {"HSE06": 6.09, "DD-PBE0": 6.0, "r²SCAN": 6.17, "PBEsol": 5.2}, "axial_b_MHz": {"HSE06": 0.41, "DD-PBE0": 0.41, "r²SCAN": 0.41, "PBEsol": 0.41}, "principal_values_in_HSE06_MHz": [6.91, 6.07, 5.3], "quadrupole_coupling_eQVzz/h_MHz": {"HSE06": -38.8, "DD-PBE0": -38.5, "r²SCAN": -38.6, "PBEsol": -38.1}, "η_in_HSE06": 0.83}, {"nucleus": "¹³C", "count": 1, "role": "the one with the most spin in HSE06", "place_Å": "-1.16 1.49 0.87", "neighbours": "3 C at 1.48 to 1.49 Å", "spin_on_each_atom": {"HSE06": 0.617, "DD-PBE0": 0.599, "r²SCAN": 0.618, "PBEsol": 0.523}, "spin_in_its_sphere_in_HSE06": {"s": 0.035, "p": 0.398}, "isotropic_a_MHz": {"HSE06": 161, "DD-PBE0": 149, "r²SCAN": 206, "PBEsol": 116}, "core's_part_of_a_in_HSE06_MHz": -87.9, "axial_b_MHz": {"HSE06": 73.3, "DD-PBE0": 71.7, "r²SCAN": 75.9, "PBEsol": 62.6}, "principal_values_in_HSE06_MHz": [308, 88.6, 86.9], "axis_of_b_in_HSE06": "-0.55 0.59 0.59"}, {"nucleus": "¹³C", "count": 1, "place_Å": "-1.00 3.13 2.47", "from_the_nearest_atom_with_the_most_spin_Å": 2.29, "neighbours": "4 C at 1.52 to 1.55 Å", "spin_on_each_atom": {"HSE06": 0.046, "DD-PBE0": 0.046, "r²SCAN": 0.046, "PBEsol": 0.044}, "spin_in_its_sphere_in_HSE06": {"s": 0.008, "p": 0.023}, "isotropic_a_MHz": {"HSE06": 57.4, "DD-PBE0": 56.0, "r²SCAN": 60.1, "PBEsol": 51.7}, "core's_part_of_a_in_HSE06_MHz": -3.85, "axial_b_MHz": {"HSE06": 4.99, "DD-PBE0": 4.91, "r²SCAN": 5.09, "PBEsol": 4.47}, "principal_values_in_HSE06_MHz": [67.4, 52.5, 52.4], "axis_of_b_in_HSE06": "-0.57 0.59 0.58"}, {"nucleus": "¹³C", "count": 1, "place_Å": "0.98 1.36 -1.13", "from_the_nearest_atom_with_the_most_spin_Å": 2.94, "neighbours": "3 C at 1.47 to 1.55 Å and 1 Ge at 2.24 Å", "spin_on_each_atom": {"HSE06": 0.04, "DD-PBE0": 0.044, "r²SCAN": 0.042, "PBEsol": 0.064}, "spin_in_its_sphere_in_HSE06": {"s": 0.005, "p": 0.025}, "isotropic_a_MHz": {"HSE06": 30.2, "DD-PBE0": 31.8, "r²SCAN": 32.7, "PBEsol": 39.9}, "core's_part_of_a_in_HSE06_MHz": -4.82, "axial_b_MHz": {"HSE06": 4.9, "DD-PBE0": 5.36, "r²SCAN": 5.27, "PBEsol": 7.37}, "principal_values_in_HSE06_MHz": [40.0, 25.5, 25.1], "axis_of_b_in_HSE06": "-0.57 -0.51 0.64"}, {"nucleus": "¹³C", "count": 1, "place_Å": "-1.21 -0.65 -1.27", "from_the_nearest_atom_with_the_most_spin_Å": 3.03, "neighbours": "1 O at 1.31 Å and 3 C at 1.50 to 1.53 Å", "spin_on_each_atom": {"HSE06": 0.03, "DD-PBE0": 0.03, "r²SCAN": 0.032, "PBEsol": 0.028}, "spin_in_its_sphere_in_HSE06": {"s": 0.004, "p": 0.019}, "isotropic_a_MHz": {"HSE06": 26.6, "DD-PBE0": 26.0, "r²SCAN": 29.6, "PBEsol": 23.2}, "core's_part_of_a_in_HSE06_MHz": -3.82, "axial_b_MHz": {"HSE06": 4.62, "DD-PBE0": 4.55, "r²SCAN": 4.8, "PBEsol": 4.06}, "principal_values_in_HSE06_MHz": [35.9, 22.2, 21.8], "axis_of_b_in_HSE06": "0.52 0.60 0.61"}, {"nucleus": "¹³C", "count": 1, "place_Å": "-2.81 3.11 0.66", "from_the_nearest_atom_with_the_most_spin_Å": 2.32, "neighbours": "4 C at 1.53 to 1.55 Å", "spin_on_each_atom": {"HSE06": 0.02, "DD-PBE0": 0.019, "r²SCAN": 0.02, "PBEsol": 0.019}, "spin_in_its_sphere_in_HSE06": {"s": 0.003, "p": 0.009}, "isotropic_a_MHz": {"HSE06": 23.7, "DD-PBE0": 23.2, "r²SCAN": 25.6, "PBEsol": 21.8}, "core's_part_of_a_in_HSE06_MHz": -1.37, "axial_b_MHz": {"HSE06": 2.18, "DD-PBE0": 2.14, "r²SCAN": 2.22, "PBEsol": 1.95}, "principal_values_in_HSE06_MHz": [28.0, 21.9, 21.1], "axis_of_b_in_HSE06": "-0.61 0.65 0.45"}, {"nucleus": "¹³C", "count": 1, "place_Å": "-0.11 2.24 1.59", "from_the_nearest_atom_with_the_most_spin_Å": 1.48, "neighbours": "4 C at 1.48 to 1.56 Å", "spin_on_each_atom": {"HSE06": 0.002, "DD-PBE0": 0.004, "r²SCAN": -0.002, "PBEsol": 0.01}, "spin_in_its_sphere_in_HSE06": {"s": -0.004, "p": -0.016}, "isotropic_a_MHz": {"HSE06": -25.9, "DD-PBE0": -23.7, "r²SCAN": -26.3, "PBEsol": -17.1}, "core's_part_of_a_in_HSE06_MHz": 2.99, "axial_b_MHz": {"HSE06": 1.57, "DD-PBE0": 1.6, "r²SCAN": 1.54, "PBEsol": 1.58}, "principal_values_in_HSE06_MHz": [-28.0, -27.0, -22.8], "axis_of_b_in_HSE06": "0.64 0.55 0.53"}], "agreement_between_methods": {"about": "Each is against HSE06. The overlap is 1 − Σ|s − s′|/Σ(|s| + |s′|) over all atoms, and is 1 where their spins are the same. The counts and the mean are over the shells above that have a principal value of 5 MHz or more in HSE06, and the mean is of the changes' sizes, in the principal value whose axis lies nearest to that of HSE06's largest.", "DD-PBE0": {"overlap_of_the_atoms'_spins": 0.98, "shells_with_the_same_sign_of_a": "8 of 8", "same_strongest_shell": true, "mean_change_in_the_largest_principal_value_percent": 4}, "r²SCAN": {"overlap_of_the_atoms'_spins": 0.98, "shells_with_the_same_sign_of_a": "8 of 8", "same_strongest_shell": true, "mean_change_in_the_largest_principal_value_percent": 6}, "PBEsol": {"overlap_of_the_atoms'_spins": 0.9, "shells_with_the_same_sign_of_a": "8 of 8", "same_strongest_shell": true, "mean_change_in_the_largest_principal_value_percent": 19}}, "host_crystal": {"space_group": "Fd-3m", "primitive_cell_Å": ["0.0000 1.7799 -1.7799", "-1.7799 -1.7799 0.0000", "0.0000 1.7799 1.7799"], "supercell_matrix": [[-3, 0, 3], [-3, 0, -3], [-3, -6, -3]], "nearest_image_Å": 10.7}, "run_times": ["a rough start in PBEsol or PBEsol+U, an HSE06 relaxation, and the couplings in HSE06 and then in the three other methods, in VASP (216 atoms): 3,070 s on 16 vCPUs (AMD EPYC)."]}